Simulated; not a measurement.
{"formula": "Ta5W4", "space_group": "I4/mmm", "property": "Bader charges", "method": {"name": "r²SCAN, with Bader's analysis of the density", "program": "our DFT code", "known_error": "In our tests on over 100 crystals, our DFT code's and VASP's mean charges of an element differed by 0.01 e in the median, and by about 0.3 e at most, in perchlorates, where our DFT code's match a calculation with all the electrons."}, "notes": ["Sites are numbered by element in the order of the structure's list, and are given only where an element's atoms differ by 0.05 e or more.", "A Bader charge is not an oxidation state: in a salt it's usually smaller, and in an alloy it also counts how the atoms share the space.", "Our own script averages the atoms' charges, and gives any maximum of the density on a bond between two like atoms of a non-metal or metalloid to those atoms.", "Electrons between the atoms, as in an electride, count as an atom's unless the density has a maximum there.", "The values leave out spin–orbit coupling."], "structure": {"cell": {"a": 9.734, "c": 3.226}, "sites": [["Ta", "2a", 0, 0, 0], ["Ta", "8i", 0.3267, 0, 0], ["W", "8h", 0.3308, 0.3308, 0]], "relaxed_in": "r²SCAN", "starting_structure": "a calculated one from the Alexandria database"}, "values": {"mean_charges_e": {"Ta": 0.48, "W": -0.6}, "charges_of_unlike_sites_e": {"Ta1": 0.7, "Ta2": 0.43}, "mean_basin_volumes_Å3": {"Ta": 15.8, "W": 18.5}}, "ground_state": {"method": "r²SCAN", "program": "our DFT code", "energy_above_hull_meV_per_atom": 8, "magnetic_order": "none"}, "run_times": {"this_property": ["Our DFT code, r²SCAN single point with Bader charges (9 atoms, 648 k-points): 99 s on 4 vCPUs (Intel Xeon)."]}}